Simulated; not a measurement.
{"defect": "interstitial O", "place": "0.3 Å into the monoclinic HfO₂ from interface 2, monoclinic HfO₂(001) over amorphous SiO₂", "stack": "monoclinic HfO₂(001) on amorphous SiO₂", "series": ["interstitial O in a stack of monoclinic HfO₂(001) on amorphous SiO₂, by its depth at interface 2, monoclinic HfO₂(001) over amorphous SiO₂"], "model": "The clean cell has 267 atoms and is 11.5 × 11.6 Å in the plane. It repeats 13 Å of monoclinic HfO₂ and 14 Å of amorphous SiO₂, with no vacuum. The periodic stack has 13 Å of monoclinic HfO₂(001), at its own lattice, and 14 Å of amorphous SiO₂, with two abrupt interfaces and no hydrogen. The glass was melted and quenched between the crystal's faces, with springs to keep the crystal whole, on the learned potential NEP89, and then annealed on the learned potential PET-MAD, while a restraint kept the layers from polarising along the normal. This one was chosen from 8 that r²SCAN relaxed, by their energies, gaps, built-in fields and odd coordinations. r²SCAN aged it by keeping whichever of 377 local disturbances lowered it, and relaxed its atoms and its period. It is one model of many possible local structures.", "method": "Plane-wave PAW DFT in our DFT code, with waves that fade out about a cutoff of 510 eV and end at 561, the one k-point (¼, ¼, ¼) and 0.01 eV of Gaussian smearing. The meta-GGA r²SCAN and the screened hybrid HSE06 each relaxed all the atoms, at a fixed lattice. The learned potential PET-MAD, which knows no charge, relaxed 76 starts near this site and proposed 32 forms. Rough neutral single points, and then the relaxed states' orbitals, suggested which charges could be stable with the Fermi level between about -0.6 and 6.9 eV on HSE06's scale below. No charge past ±4 was tried, nor past ±2 in a cell that differs from the clean one only by an O atom or an added H. r²SCAN relaxed the likeliest forms, and some that were built by rule, with the charge +2, +1, 0, −1 or −2. In each charge that it held, it also relaxed any new form among the lowest two that another learned potential found from those forms and 32 or more distortions. That search had two rounds, whose starts and forms are counted together, repeats included. The second had more and other distortions, and handed up to twice as many forms to r²SCAN. HSE06 relaxed the lowest of them and further starts, with the charge +2, +1, 0, −1 or −2. Each charge's lowest state was then solved again, in every functional, with a free spin and a search for lower electronic states. A charge counts only if it stays at the defect. Its periodic images are removed by this study's own solution of Komsa and Pasquarello's model, with a Gaussian charge and a fitted dipole between layers of calculated permittivity, lined up at the far atoms. As a check, HSE06 relaxed each state again in a cell of twice the area, without that search. A layer's band edges are calculated apart, in the same functional on a k-mesh, and lined up by the potential at its inner atoms. They are the bulk material's, and lack a thin layer's confinement, though a monolayer's are those of the lone sheet. A crystal's have r²SCAN's shift from spin–orbit coupling, which nothing else has, and a glass's lie in the tails of its bands. No energy has vibrations or temperature.", "known_errors": "Against 10 measured levels of dangling bonds at Si and SiC under SiO₂, HSE06 was 0.58 eV off on average (28% of the gap). That failed our check, as it did no better between like cases than predicting no change. On Si its +1/0 levels were on average 0.31 eV too low (28%), and its 0/−1 levels 0.13 eV too high (12%). On SiC those of a C adatom over a second-layer C, which may not be the measured centre, were 2.01 eV too high (62%). Against 46 measured levels of main-group defects in bulk crystals, placed in the middle of such stacks' channels, HSE06 gave a value for 43, and was 0.13 eV off on average (7% of the gap). That missed our marks, but beat predicting no change between like cases. Against 24 measured levels of transition metals placed likewise, HSE06 was 0.18 eV off on average (13% of the gap). That passed our check. Against 9 measured levels in insulators, which are less surely assigned, HSE06 gave a value for 7, and was 0.54 eV off on average (8% of the insulator's calculated gap), mostly too low. That missed our marks, but beat predicting no change between like cases. Against 36 measured valence offsets at insulators, HSE06 was 0.73 eV off on average (36% of their size), mostly too low. That missed our marks, but beat predicting no change between like cases. HSE06's isotropic hyperfine couplings were a median of 22% from 9 measured ones. That missed our marks, but beat predicting no change between like cases. This stack's HSE06 barrier for holes from monoclinic HfO₂ into amorphous SiO₂, as a mean over its interfaces, is 0.44 eV (43%) under the median of 2 laboratories' measurements. A 4×4 k-mesh moved r²SCAN's formation energies of seven defects by up to 0.03 eV (about 1%) in a stack on Si that is 12 Å wide, and a Si vacancy's by 0.18 eV (about 5%) in one of 11 Å. The search for forms had one round unless the method says two, and it can miss a lower one, above all in a glass. After one round, a harder search put some charge over 0.1 eV lower in r²SCAN in 18 of 70 random defects, by 0.55 eV on average (19% of those formation energies) and up to 1.3. After two, a third round did so in 8 of 50 others, by 0.47 eV on average (23% of those formation energies) and up to 1.0. A state with fewer than two unpaired electrons had our DFT code's light search for lower electronic states, and its standard one lowered none of 180 such states. In 139 defects, VASP's r²SCAN levels on the same structures differed by 0.02 eV on average (0.8% of the first layer's HSE06 gap).", "notes": ["In HSE06's charge +2, +1, 0, −1 and −2 the added atom has displaced one of the stack's own, which leaves O230 as the interstitial. ", "The defect may have further levels in its own layer's wider gap, since a charge whose orbital lies in the bands of monoclinic HfO₂ can't be kept on it here."], "conventions": "Edges, levels and orbitals count from each functional's own valence edge of monoclinic HfO₂, where that layer comes nearest to the defect. A formation energy has the Fermi level there, and exchanges atoms with O₂ molecules. Atoms keep their numbers in the clean stack. The near atoms' places count from the defect's centre, with z across the layers. Each is at its periodic image nearest that, so a bond may cross the cell's edge. An IAO charge is an atom's charge in our DFT code's intrinsic atomic orbitals. A distortion includes any shift of whole layers against each other, which so small a cell can exaggerate.", "band_edges_eV": {"HSE06": {"monoclinic HfO₂": {"valence": 0.0, "conduction": 5.68}, "amorphous SiO₂": {"valence": -0.61, "conduction": 6.86}}, "HISS": {"monoclinic HfO₂": {"valence": 0.0, "conduction": 6.51}, "amorphous SiO₂": {"valence": -0.67, "conduction": 7.87}}, "TASK": {"monoclinic HfO₂": {"valence": 0.0, "conduction": 5.51}, "amorphous SiO₂": {"valence": -0.54, "conduction": 7.96}}, "r²SCAN": {"monoclinic HfO₂": {"valence": 0.0, "conduction": 4.58}, "amorphous SiO₂": {"valence": -0.5, "conduction": 5.86}}, "G₀W₀ from HSE06, in the bulk crystal, on HSE06's scale, with no like correction to the defect's levels": {"known_error": "G₀W₀'s edges aren't shown to be better than the hybrids'.", "monoclinic HfO₂": {"valence": -0.84, "conduction": 5.76}}}, "lowest held charges as the Fermi level rises through the gap of monoclinic HfO₂": {"HSE06": ["+2", "+1", "0", "−2"], "HISS": ["+2", "+1", "0", "−2"], "TASK": ["+2", "+1", "0", "−2"], "r²SCAN": ["+2", "+1", "0", "−2"]}, "charge_transition_levels": [{"charges": "+2/+1", "eV": {"HSE06": 1.09, "HISS": 1.59, "TASK": 0.25, "r²SCAN": 0.24}, "against monoclinic HfO₂": {"in the gap": ["HSE06", "HISS", "TASK", "r²SCAN"]}, "in_HSE06": {"both_charges_can_be_the_lowest": true, "mass_weighted_distortion_angstrom_root_u": 6.6, "note": "The two charges differ in their bonds, so the distortion and any relaxation energy include that rebonding, which may have a barrier.", "from the edges of monoclinic HfO₂, eV": {"over_valence": 1.09, "under_conduction": 4.59}, "from the edges of amorphous SiO₂, eV": {"over_valence": 1.7, "under_conduction": 5.77}, "at the fixed atoms of charge +2": {"vertical_level_eV": 5.34, "relaxation_energy_eV": 4.25}, "eV in a cell of twice the area": 1.11}}, {"charges": "+1/0", "eV": {"HSE06": 1.47, "HISS": 1.98, "TASK": 0.85, "r²SCAN": 0.7}, "against monoclinic HfO₂": {"in the gap": ["HSE06", "HISS", "TASK", "r²SCAN"]}, "in_HSE06": {"both_charges_can_be_the_lowest": true, "mass_weighted_distortion_angstrom_root_u": 6.6, "note": "The two charges differ in their bonds, so the distortion and any relaxation energy include that rebonding, which may have a barrier.", "from the edges of monoclinic HfO₂, eV": {"over_valence": 1.47, "under_conduction": 4.21}, "from the edges of amorphous SiO₂, eV": {"over_valence": 2.08, "under_conduction": 5.39}, "at the fixed atoms of charge +1": {"vertical_level_eV": 3.35, "relaxation_energy_eV": 1.88}, "eV in a cell of twice the area": 1.51}}, {"charges": "0/−1", "eV": {"HSE06": 2.79, "HISS": 3.32, "TASK": 2.06, "r²SCAN": 1.8}, "against monoclinic HfO₂": {"in the gap": ["HSE06", "HISS", "TASK", "r²SCAN"]}, "in_HSE06": {"both_charges_can_be_the_lowest": false, "mass_weighted_distortion_angstrom_root_u": 5.1, "note": "The two charges differ in their bonds, so the distortion and any relaxation energy include that rebonding, which may have a barrier.", "from the edges of monoclinic HfO₂, eV": {"over_valence": 2.79, "under_conduction": 2.89}, "from the edges of amorphous SiO₂, eV": {"over_valence": 3.4, "under_conduction": 4.07}, "at the fixed atoms of charge −1": {"vertical_level_eV": 0.33, "relaxation_energy_eV": 2.46}, "eV in a cell of twice the area": 2.78}}, {"charges": "0/−2", "eV": {"HSE06": 2.47, "HISS": 3.06, "TASK": 1.76, "r²SCAN": 1.65}, "against monoclinic HfO₂": {"in the gap": ["HSE06", "HISS", "TASK", "r²SCAN"]}, "in_HSE06": {"both_charges_can_be_the_lowest": true, "mass_weighted_distortion_angstrom_root_u": 9.5, "note": "The two charges differ in their bonds, so the distortion and any relaxation energy include that rebonding, which may have a barrier.", "from the edges of monoclinic HfO₂, eV": {"over_valence": 2.47, "under_conduction": 3.21}, "from the edges of amorphous SiO₂, eV": {"over_valence": 3.08, "under_conduction": 4.39}, "eV in a cell of twice the area": 2.46}}, {"charges": "−1/−2", "eV": {"HSE06": 2.15, "HISS": 2.8, "TASK": 1.46, "r²SCAN": 1.5}, "against monoclinic HfO₂": {"in the gap": ["HSE06", "HISS", "TASK", "r²SCAN"]}, "in_HSE06": {"both_charges_can_be_the_lowest": false, "mass_weighted_distortion_angstrom_root_u": 6.8, "note": "The two charges differ in their bonds, so the distortion and any relaxation energy include that rebonding, which may have a barrier.", "from the edges of monoclinic HfO₂, eV": {"over_valence": 2.15, "under_conduction": 3.53}, "from the edges of amorphous SiO₂, eV": {"over_valence": 2.76, "under_conduction": 4.71}, "at the fixed atoms of charge −1": {"vertical_level_eV": 4.21, "relaxation_energy_eV": 2.07}, "at the fixed atoms of charge −2": {"vertical_level_eV": 0.66, "relaxation_energy_eV": 1.49}, "eV in a cell of twice the area": 2.15}}], "U = E(q+1) + E(q−1) − 2E(q), in eV, by q": {"+1": {"HSE06": 0.38, "HISS": 0.39, "TASK": 0.6, "r²SCAN": 0.45}, "0": {"HSE06": 1.32, "HISS": 1.34, "TASK": 1.21, "r²SCAN": 1.11}, "−1": {"HSE06": -0.64, "HISS": -0.52, "TASK": -0.6, "r²SCAN": -0.31}}, "to_add_to_HSE06's_formation_energies_eV": {"with O from amorphous SiO₂ that is in equilibrium with the element Si": 4.29}, "agreement_of_the_functionals": {"formation_energies_of_one_sign": "4 of 5"}, "run_times": ["r²SCAN relaxation in our DFT code, 24 runs (267 to 268 atoms): 128 to 2,310 s each on 16 vCPUs (AMD EPYC, Intel Xeon, Intel Xeon 6975P-C).", "search of the defect's forms with the learned potential PET-MAD, 2 runs (268 atoms): 528 to 597 s each on 16 vCPUs (AMD EPYC).", "r²SCAN single point with a search for lower states in our DFT code (267 atoms): 174 s on 32 vCPUs (AMD EPYC).", "r²SCAN rough single points on the proposed forms in our DFT code, 8 runs (268 atoms): 183 to 330 s each on 16 vCPUs (AMD EPYC, AMD EPYC 9755, Intel Xeon).", "relaxations with a learned potential, and not DFT, 8 runs (268 atoms): 6 to 20 s each on one shared H100.", "r²SCAN relaxation in our DFT code, 29 runs (267 to 268 atoms): 14 to 43 s each on one H100.", "r²SCAN single point with a search for lower states in our DFT code, 8 runs (268 atoms): 18 to 22 s each on one H100.", "HSE06 relaxation in our DFT code (267 atoms): 445 s on 32 vCPUs (AMD EPYC).", "HSE06 single point with a search for lower states in our DFT code (267 atoms): 61 s on one H200.", "HSE06 relaxation in our DFT code, 12 runs (268 to 535 atoms): 23 to 184 s each on one H100.", "HSE06 single point with a search for lower states in our DFT code, 11 runs (268 atoms): 65 to 306 s each on one H100.", "HISS single point with a search for lower states in our DFT code, 5 runs (268 atoms): 76 to 96 s each on one H100.", "HISS single point with a search for lower states in our DFT code (267 atoms): 89 s on one H200.", "TASK single point with a search for lower states in our DFT code, 5 runs (268 atoms): 18 to 26 s each on one H100.", "TASK single point with a search for lower states in our DFT code (267 atoms): 20 s on one H200."]}